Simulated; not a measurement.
{"formula": "C9H6O2", "space_group": "P-1", "property": "electric field gradients and quadrupole couplings", "method": {"name": "r²SCAN+rVV10", "program": "dft", "known_error": "In our tests on 74 crystals, 83 quadrupole couplings of various elements lay typically 10% from the measured ones, and within 25% four times in five, though small ones can be far off."}, "notes": ["The gradients are for atoms at rest. Vzz is the tensor's principal value of largest size. A coupling is the size of eQVzz/h, for the isotope's tabulated quadrupole moment Q (Stone, IAEA, INDC(NDS)-0833, 2021). A site's number counts its element's sites in the structure's order.", "Our tests had no ²H. Where water or a CH₃, NH₃ or NH₄ group turns, a measured coupling is an average, and can be far smaller.", "The remaining notes are on the crystal's structure and ground state.", "In a crystal of molecules, the gap in r²SCAN+rVV10 was typically 35 to 45% narrower than by G₀W₀ in our tests."], "caution": "Some of these results are doubtful; see the notes after them.", "values": {"sites": {"C1": {"Vzz_1e21_V_per_m2": 2.99, "asymmetry": 0.07}, "C2": {"Vzz_1e21_V_per_m2": 3.51, "asymmetry": 0.18}, "C3": {"Vzz_1e21_V_per_m2": 3.28, "asymmetry": 0.15}, "C4": {"Vzz_1e21_V_per_m2": 2.0, "asymmetry": 0.93}, "C5": {"Vzz_1e21_V_per_m2": -2.43, "asymmetry": 0.06}, "C6": {"Vzz_1e21_V_per_m2": -2.5, "asymmetry": 0.06}, "C7": {"Vzz_1e21_V_per_m2": 1.87, "asymmetry": 0.92}, "C8": {"Vzz_1e21_V_per_m2": 3.4, "asymmetry": 0.14}, "C9": {"Vzz_1e21_V_per_m2": 3.79, "asymmetry": 0.85}, "H1": {"Vzz_1e21_V_per_m2": 2.87, "asymmetry": 0.06, "isotope": "2H", "quadrupole_coupling_size_MHz": 0.199, "highest_NQR_line_MHz": 0.152}, "H2": {"Vzz_1e21_V_per_m2": 2.83, "asymmetry": 0.06, "isotope": "2H", "quadrupole_coupling_size_MHz": 0.195, "highest_NQR_line_MHz": 0.15}, "H3": {"Vzz_1e21_V_per_m2": 2.9, "asymmetry": 0.04, "isotope": "2H", "quadrupole_coupling_size_MHz": 0.201, "highest_NQR_line_MHz": 0.153}, "H4": {"Vzz_1e21_V_per_m2": 3.09, "asymmetry": 0.01, "isotope": "2H", "quadrupole_coupling_size_MHz": 0.214, "highest_NQR_line_MHz": 0.161}, "H5": {"Vzz_1e21_V_per_m2": 2.85, "asymmetry": 0.06, "isotope": "2H", "quadrupole_coupling_size_MHz": 0.197, "highest_NQR_line_MHz": 0.15}, "H6": {"Vzz_1e21_V_per_m2": 2.26, "asymmetry": 0.17, "isotope": "2H", "quadrupole_coupling_size_MHz": 0.156, "highest_NQR_line_MHz": 0.124}, "O1": {"Vzz_1e21_V_per_m2": 12.5, "asymmetry": 0.18, "Vzz_axis": "along c", "isotope": "17O", "quadrupole_coupling_size_MHz": 7.73, "highest_NQR_line_MHz": 2.3}, "O2": {"Vzz_1e21_V_per_m2": -12.8, "asymmetry": 0.46, "Vzz_axis": "at 87° to its shortest bond (to C)", "isotope": "17O", "quadrupole_coupling_size_MHz": 7.94, "highest_NQR_line_MHz": 2.29}}}, "structure": {"cell": {"a": 3.694, "b": 8.058, "c": 11.713, "alpha": 102.3, "beta": 95.64, "gamma": 100.88}, "sites": [["C", "2i", 0.1245, 0.5078, 0.281], ["C", "2i", 0.1422, 0.4534, 0.1615], ["C", "2i", 0.1918, 0.4027, 0.3567], ["C", "2i", 0.2304, 0.2924, 0.1162], ["C", "2i", 0.2634, 0.2393, 0.9948], ["C", "2i", 0.299, 0.1958, 0.8921], ["C", "2i", 0.2765, 0.2414, 0.3124], ["C", "2i", 0.2961, 0.1863, 0.1925], ["C", "2i", 0.3589, 0.1302, 0.392], ["H", "2i", 0.0571, 0.6326, 0.315], ["H", "2i", 0.0902, 0.5361, 0.1027], ["H", "2i", 0.1846, 0.4448, 0.4503], ["H", "2i", 0.3366, 0.1538, 0.8021], ["H", "2i", 0.3648, 0.0623, 0.1583], ["H", "2i", 0.3987, 0.1116, 0.5531], ["O", "2i", 0.3128, 0.188, 0.5023], ["O", "2i", 0.4672, 0.9941, 0.3581]], "relaxed_in": "r²SCAN+rVV10", "starting_structure": "a measured one from the Crystallography Open Database"}, "ground_state": {"method": "r²SCAN+rVV10", "program": "dft", "energy_above_hull_meV_per_atom": 296, "magnetic_order": "none"}, "notes_on_the_results": {"notes": ["By Löwdin's projections, O1's p orbital along the axis of Vzz holds 1.36 electrons, and the two across it 1.73 each on average; O2's p orbital along the axis of Vzz holds 1.80 electrons, and the two across it 1.50 each on average. These counts move charge from anions to cations, so they compare only between sites with like neighbours, and to about 0.03 electron. In our tests such counts followed large changes of a gradient, but not always those of about 10%.", "Where the asymmetry is near 1, Vzz's sign and axis say little.", "The remaining notes are on the crystal's structure and ground state.", "Its volume ends 9% smaller than in the measured structure from which it began. The calculation leaves out thermal and zero-point expansion."]}, "run_times": {"this_property": ["r²SCAN+rVV10 single point with electric field gradients (34 atoms, 144 k-points): 14 s on 16 vCPUs (AMD EPYC).", "r²SCAN+rVV10 single point (34 atoms, 144 k-points): 23 s on 16 vCPUs (AMD EPYC).", "Together these used 9.9 vCPU-minutes."]}}